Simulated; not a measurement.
{"formula": "CsHF3", "space_group": "P2_1/c", "property": "refractive index and optical absorption", "method": {"name": "r²SCAN by independent particles, moved to HSE06's gap, without excitons, local fields, phonons or spin–orbit coupling", "program": "dft", "known_error": "In our tests on 54 crystals with direct gaps over 1.2 eV, it missed the refractive index measured below the gap by 3% on average, while Abbe numbers were about a quarter too high, and absorption near the edge was often only half the measured."}, "notes": ["The onsets rest on HSE06's gap, which is too narrow in such halides, and leave out excitons, which lower a real edge and so take back part of that error. In our tests on five, that gap lay from 1.5 eV under the measured edge of absorption to 0.3 above it.", "Coordinates of k are in the reciprocal axes of the conventional cell.", "The remaining notes are on the crystal's structure and ground state.", "The gap of a halide in r²SCAN is typically 25 to 35% too narrow, by our tests."], "structure": {"cell": {"a": 5.436, "b": 7.286, "c": 10.335, "beta": 111.4}, "sites": [["Cs", "4e", 0.2214, 0.2296, 0.1418], ["H", "4e", 0.195, 0.7218, 0.1483], ["F", "4e", 0.0955, 0.6254, 0.1884], ["F", "4e", 0.3084, 0.6679, 0.5994], ["F", "4e", 0.4509, 0.5855, 0.0243]], "relaxed_in": "r²SCAN", "starting_structure": "a calculated one from the Alexandria database"}, "values": {"refractive_index_at_long_wavelengths": 1.51, "electronic_permittivity": 2.28, "refractive_index_at_589_nm": 1.55, "refractive_index_at_589_nm_by_polarisation": {"at 55° from c": 1.37, "at 34° from a": 1.55, "along b": 1.71}, "birefringence_at_long_wavelengths": 0.273, "birefringence_at_589_nm": 0.343, "abbe_number": 14, "onset_of_direct_absorption_at_1_per_μm_eV": 4.19, "onset_above_band_gap_eV": 0.02, "onset_of_direct_absorption_at_10_per_μm_eV": 4.19, "direct_absorption_at_589_nm_per_μm": 0, "efficiency_of_an_ideal_solar_cell_0.5_μm_thick_by_direct_absorption_percent": 0.0}, "ground_state": {"method": "r²SCAN", "program": "dft", "energy_above_hull_meV_per_atom": 20, "magnetic_order": "none"}, "notes_on_the_results": {"notes": ["Every transition is moved up by 1.44 eV, which makes the least direct gap 4.19 eV, as in HSE06. The band gap in HSE06 is 4.17 eV, and without phonons nothing is absorbed between the two.", "The transition across r²SCAN's least direct gap, at the zone-boundary point k = (0.5, 0.5, 0), is weak: its Kane energy 2|p|²/m is 0.68 eV, as a mean over polarisations. Several states lie at each end, and the Kane energy is summed over those at one end. No transition at that point up to 3.0 eV higher has a mean Kane energy of 1 eV. But absorption is strong just above that gap, so the transition across the least direct gap doesn't describe the edge.", "Some polarisation reaches 1 per μm at 4.19 eV, and at 4.31 eV all of them do, a spread of 0.12 eV. The first polarisation lies along b and the last at 55° from a, 90° apart.", "Up to 11 eV, the mean ε₂, smoothed by 0.1 eV, has peaks of 7.5 at 4.3 eV, 1.2 at 5.0 eV and 2.6 at 10.4 eV."]}, "run_times": {"this_property": ["HSE06 single point with band energies (20 atoms, 30 k-points, bands at 6 k-points): 31 s on 16 vCPUs (Intel Xeon).", "r²SCAN single point with independent-particle optics (20 atoms, 40 k-points, 137 bands, k·p interpolation between the k-points): 81 s on 4 vCPUs (Intel Xeon).", "r²SCAN single point with independent-particle optics (20 atoms, 40 k-points, 1 k-point for the optics, 36 empty bands): 39 s on 4 vCPUs (Intel Xeon).", "Together these used 16 vCPU-minutes."]}}